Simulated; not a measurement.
{"formula": "Cs2RbPbF6", "space_group": "R-3m", "property": "Bader charges", "method": {"name": "r²SCAN, with Bader's analysis of the density", "program": "our DFT code", "known_error": "In our tests on over 100 crystals, our DFT code's and VASP's mean charges of an element differed by 0.01 e in the median, and by about 0.3 e at most, in perchlorates, where our DFT code's match a calculation with all the electrons."}, "notes": ["Sites are numbered by element in the order of the structure's list, and are given only where an element's atoms differ by 0.05 e or more.", "A Bader charge is not an oxidation state: in a salt it's usually smaller, and in an alloy it also counts how the atoms share the space.", "Our own script averages the atoms' charges, and gives any maximum of the density on a bond between two like atoms of a non-metal or metalloid to those atoms.", "The values leave out spin–orbit coupling.", "The remaining notes are on the crystal's structure and ground state.", "The gap of a halide in r²SCAN is typically 25 to 35% too narrow, by our tests."], "structure": {"cell": {"a": 6.893, "c": 35.637}, "sites": [["Cs", "6c", 0, 0, 0.1429], ["Cs", "6c", 0, 0, 0.2647], ["Rb", "6c", 0, 0, 0.4046], ["Pb", "3a", 0, 0, 0], ["Pb", "3b", 0, 0, 0.5], ["F", "18h", 0.1405, 0.8595, 0.0341], ["F", "18h", 0.1651, 0.8349, 0.4595]], "relaxed_in": "r²SCAN", "starting_structure": "a calculated one from the Alexandria database"}, "values": {"mean_charges_e": {"Cs": 0.92, "Rb": 0.9, "Pb": 2.02, "F": -0.79}, "charges_of_unlike_sites_e": {"Pb1": 2.5, "Pb2": 1.53, "F1": -0.73, "F2": -0.85}, "mean_basin_volumes_Å3": {"Cs": 39.2, "Rb": 25.0, "Pb": 16.8, "F": 18.8}}, "ground_state": {"method": "r²SCAN", "program": "our DFT code", "energy_above_hull_meV_per_atom": 40, "magnetic_order": "none"}, "notes_on_the_results": {"notes": ["The basins leave out 5% of the cell, where the density is under 0.001 electrons per bohr³."]}, "run_times": {"this_property": ["Our DFT code, r²SCAN single point with Bader charges (20 atoms, 108 k-points): 47 s on 4 vCPUs (Intel Xeon)."]}}